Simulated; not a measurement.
{"formula": "RbBO2", "space_group": "R-3c", "property": "refractive index and optical absorption", "method": {"name": "r²SCAN by independent particles, moved to HSE06's gap, without excitons, local fields, phonons or spin–orbit coupling", "program": "dft", "known_error": "In our tests on 54 crystals with direct gaps over 1.2 eV, it missed the refractive index measured below the gap by 3% on average, while Abbe numbers were about a quarter too high, and absorption near the edge was often only half the measured."}, "notes": ["The remaining notes are on the crystal's structure and ground state.", "The gap in r²SCAN is typically 20 to 30% too narrow, by our tests."], "structure": {"cell": {"a": 13.178, "c": 7.719}, "sites": [["Rb", "18e", 0.4388, 0, 0.25], ["B", "18e", 0.1097, 0, 0.25], ["O", "18e", 0.2096, 0, 0.25], ["O", "18e", 0.8952, 0, 0.25]], "relaxed_in": "r²SCAN", "starting_structure": "a measured one from the Crystallography Open Database"}, "values": {"refractive_index_at_long_wavelengths": 1.54, "electronic_permittivity": 2.37, "refractive_index_at_589_nm": 1.55, "refractive_index_at_589_nm_by_polarisation": {"across c": 1.57, "along c": 1.5}, "birefringence_at_long_wavelengths": 0.068, "birefringence_at_589_nm": 0.071, "abbe_number": 72, "onset_of_direct_absorption_at_1_per_μm_eV": 6.44, "onset_above_band_gap_eV": 0.71, "onset_of_direct_absorption_at_10_per_μm_eV": 8.36, "direct_absorption_at_589_nm_per_μm": 0, "efficiency_of_an_ideal_solar_cell_0.5_μm_thick_by_direct_absorption_percent": 0.0}, "ground_state": {"method": "r²SCAN", "program": "dft", "energy_above_hull_meV_per_atom": 0, "magnetic_order": "none"}, "notes_on_the_results": {"notes": ["Every transition is moved up by 1.16 eV, which makes the least direct gap 5.72 eV, as in HSE06. That is also its band gap.", "The transition across r²SCAN's least direct gap, at Γ, is forbidden or nearly so: its Kane energy 2|p|²/m is under 0.01 eV. The first transition at that point whose mean Kane energy is 1 eV or more lies 0.66 eV higher.", "Direct absorption that is under 1 per μm, but can still matter in a thick piece, begins at the least direct gap of 5.72 eV.", "Some polarisation reaches 1 per μm at 6.41 eV, and at 6.54 eV all of them do, a spread of 0.13 eV. By axis, it is first reached at 6.41 eV across c and 6.54 eV along c.", "Up to 13 eV, the mean ε₂, smoothed, has peaks of 3.2 at 9.1 eV and 2.5 at 11.4 eV.", "The onsets share the error of HSE06's gap. In our tests on crystals other than halides to which it gave 4 to 6 eV, HSE06 missed 14 measured band gaps by 0.4 eV on average, nearly always too narrow, and 28 edges of absorption by as much, either way."]}, "run_times": {"this_property": ["HSE06 single point with band energies (24 atoms, 3×3×3 k-mesh, bands at 4 k-points): 32 s on 16 vCPUs (AMD EPYC).", "r²SCAN single point with independent-particle optics, 2 runs (24 atoms, 54 k-points): 22 s (1 k-point for the optics, 49 empty bands) and 15 min (80 empty bands) on 4 vCPUs (AMD EPYC).", "Together these used 71 vCPU-minutes."]}}